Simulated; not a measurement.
{"formula": "La4B2N5", "space_group": "C2/m", "property": "orbital make-up of the electronic states", "method": {"name": "r²SCAN, with Löwdin's projections of the states", "program": "our DFT code", "known_error": "In our tests on 61 crystals, our DFT code and VASP agreed within 0.05 eV on a centre and 1 point on a share nine times in ten, but another choice of orbitals often changes a share by 10 to 60% of itself, and typically moves a centre by 0.1 eV, or by 0.3 for an early metal's d and 0.7 for a metal's p."}, "notes": ["Our DFT code projects the states on free atoms' orbitals, made orthogonal by Löwdin's method, and our own script averages over energy, so counts and shares are approximate.", "A shell's centre is the mean energy of the middle 80% of its filled states, over all its element's atoms, and its marks are the means around their 10% and 90% points. Its count includes its share of the bonds, so a formally empty shell has one too.", "What a shell has below the lowest energy that is counted, as in the 2s bands of N, O and F, is left out, so its count can be short.", "Energies are from the Fermi level, and states are counted down to −12 eV. A shell may have gaps between its marks, so its centre is a mean and needn't be a level. Weight in a distant band can pull a mark far out, and the centre too.", "Densities of states are of both spins, and are converged to about 5%, except beside narrow peaks and in dips. Those at the Fermi level are averaged over about 0.1 eV, so beside a steep edge they take in its tail.", "The rest of the states lies in shells that aren't named, such as most elements' outer s, or in no orbital, as between the atoms. Most metals' empty p shells aren't projected on, so their neighbours' counts and shares take in part of that weight.", "The d shell of La is wide enough to take in part of the neighbours' states, so its weight in the filled states and at the Fermi level can be too high.", "The f shell of La is empty in the free atom, so its count is mixed in from other states, and its weight in the filled states and at the Fermi level depends much on the projection."], "values": {"filled_shells": {"La 5d": {"electrons_per_atom": 1.4, "centre_eV": -3.17, "lower_mark_eV": -5.6, "upper_mark_eV": -1.2}, "La 4f": {"electrons_per_atom": 0.2, "centre_eV": -2.4, "lower_mark_eV": -5.0, "upper_mark_eV": -0.7}, "B 2p": {"electrons_per_atom": 1.6, "centre_eV": -4.45, "lower_mark_eV": -7.0, "upper_mark_eV": -1.2}, "N 2p": {"electrons_per_atom": 3.9, "centre_eV": -3.3, "lower_mark_eV": -5.6, "upper_mark_eV": -1.6}}, "states_at_the_fermi_level_per_eV_per_atom": 0.11, "mean_states_per_eV_per_atom_in_ranges_from_the_fermi_level": {"−1.5 to 0 eV": 0.17, "−0.3 to 0 eV": 0.11, "0 to 0.3 eV": 0.12, "0 to 1.5 eV": 0.22}, "shares_at_the_fermi_level_percent": {"La 5d": 54, "N 2p": 18, "B 2p": 13, "La 4f": 10, "the rest": 5}, "states_at_the_fermi_level_per_eV_per_atom_of_its_element": {"La 5d": 0.16, "La 4f": 0.031, "B 2p": 0.082, "N 2p": 0.043}}, "structure": {"cell": {"a": 12.646, "b": 3.681, "c": 9.173, "beta": 129.52}, "sites": [["La", "4i", 0.0765, 0, 0.3435], ["La", "4i", 0.3121, 0, 0.8857], ["B", "4i", 0.4115, 0, 0.3901], ["N", "2a", 0, 0, 0], ["N", "4i", 0.2998, 0, 0.4003], ["N", "4i", 0.3829, 0, 0.2063]], "relaxed_in": "r²SCAN", "starting_structure": "a calculated one from the Materials Project"}, "ground_state": {"method": "r²SCAN", "program": "our DFT code", "energy_above_hull_meV_per_atom": 0, "magnetic_order": "none"}, "notes_on_the_results": {"notes": ["Within 1.5 eV of the Fermi level the density of states, per eV and atom and averaged over about 0.1 eV, is highest (0.42) at the upper end of that range. Within 1.5 eV of the Fermi level it is lowest (0.11) at −0.15 eV."]}, "run_times": {"this_property": ["Our DFT code, r²SCAN single point with density of states (11 atoms, 10×10×10 k-mesh, 19×19×19 k-mesh for the density of states): 1.8 min on 16 vCPUs (AMD EPYC)."]}}